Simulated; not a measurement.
{"formula": "C12H16Te2", "space_group": "P2_1", "property": "electric field gradients and quadrupole couplings", "method": {"name": "r²SCAN+rVV10", "program": "dft", "known_error": "In our tests on 74 crystals, 83 quadrupole couplings of various elements lay typically 10% from the measured ones, and within 25% four times in five, though small ones can be far off."}, "notes": ["The gradients are for atoms at rest. Vzz is the tensor's principal value of largest size. A coupling is the size of eQVzz/h, for the isotope's tabulated quadrupole moment Q (Stone, IAEA, INDC(NDS)-0833, 2021). A site's number counts its element's sites in the structure's order.", "Spin–orbit coupling is left out, which can move the gradients at and beside Te. In our tests it moved some heavy elements' by next to nothing, and Bi's in Bi₂Se₃ by over half.", "Our tests had no ²H. Where water or a CH₃, NH₃ or NH₄ group turns, a measured coupling is an average, and can be far smaller.", "The remaining notes are on the crystal's structure and ground state.", "In a crystal of molecules, the gap in r²SCAN+rVV10 was typically 35 to 45% narrower than by G₀W₀ in our tests."], "caution": "Some of these results are doubtful; see the notes after them.", "structure": {"cell": {"a": 9.751, "b": 4.541, "c": 14.455, "beta": 104.96}, "sites": [["C", "2a", 0.0071, 0, 0.1547], ["C", "2a", 0.0316, 0.9288, 0.692], ["C", "2a", 0.0496, 0.5483, 0.3757], ["C", "2a", 0.1088, 0.1933, 0.1181], ["C", "2a", 0.1506, 0.6921, 0.4544], ["C", "2a", 0.2133, -0.0028, 0.0853], ["C", "2a", 0.2642, 0.8708, 0.4224], ["C", "2a", 0.3593, 0.687, 0.3763], ["C", "2a", 0.4197, 0.1897, 0.6885], ["C", "2a", 0.4536, 0.4283, 0.1466], ["C", "2a", 0.4769, 0.8701, 0.3529], ["C", "2a", 0.4872, 0.0478, 0.7786], ["H", "2a", 0.0486, 0.3445, 0.8997], ["H", "2a", 0.0507, 0.3322, 0.0591], ["H", "2a", 0.06, 0.8743, 0.2182], ["H", "2a", 0.0928, 0.8372, 0.4919], ["H", "2a", 0.1655, 0.3428, 0.1745], ["H", "2a", 0.1599, 0.8432, 0.0296], ["H", "2a", 0.2021, 0.5257, 0.5073], ["H", "2a", 0.2118, 1.0438, 0.3731], ["H", "2a", 0.2799, 0.8693, 0.1437], ["H", "2a", 0.2953, 0.5833, 0.3108], ["H", "2a", 0.33, 0.9832, 0.4855], ["H", "2a", 0.3347, 0.3329, 0.6996], ["H", "2a", 0.3676, 0.0211, 0.6367], ["H", "2a", 0.4063, 0.5054, 0.4242], ["H", "2a", 0.4311, 0.0452, 0.3023], ["H", "2a", 0.4616, 0.4795, 0.5819], ["Te", "2a", 0.1647, 0.731, 0.807], ["Te", "2a", 0.3599, 0.2285, 0.0205]], "relaxed_in": "r²SCAN+rVV10", "starting_structure": "a measured one from the Crystallography Open Database"}, "values": {"sites": {"C1": {"Vzz_1e21_V_per_m2": 2.32, "asymmetry": 0.31}, "C2": {"Vzz_1e21_V_per_m2": -1.47, "asymmetry": 0.4}, "C3": {"Vzz_1e21_V_per_m2": -2.51, "asymmetry": 0.71}, "C4": {"Vzz_1e21_V_per_m2": 0.82, "asymmetry": 0.94}, "C5": {"Vzz_1e21_V_per_m2": 1.21, "asymmetry": 0.51}, "C6": {"Vzz_1e21_V_per_m2": 2.06, "asymmetry": 0.39}, "C7": {"Vzz_1e21_V_per_m2": 0.85, "asymmetry": 0.87}, "C8": {"Vzz_1e21_V_per_m2": -0.44, "asymmetry": 0.23}, "C9": {"Vzz_1e21_V_per_m2": 1.22, "asymmetry": 0.65}, "C10": {"Vzz_1e21_V_per_m2": -1.5, "asymmetry": 0.37}, "C11": {"Vzz_1e21_V_per_m2": 0.8, "asymmetry": 0.97}, "C12": {"Vzz_1e21_V_per_m2": -2.56, "asymmetry": 0.59}, "H1": {"Vzz_1e21_V_per_m2": 2.78, "asymmetry": 0.04, "Vzz_axis": "towards a neighbouring C", "isotope": "2H", "quadrupole_coupling_size_MHz": 0.192, "highest_NQR_line_MHz": 0.146}, "H2": {"Vzz_1e21_V_per_m2": 2.76, "asymmetry": 0.03, "Vzz_axis": "towards a neighbouring C", "isotope": "2H", "quadrupole_coupling_size_MHz": 0.191, "highest_NQR_line_MHz": 0.145}, "H3": {"Vzz_1e21_V_per_m2": 2.76, "asymmetry": 0.02, "Vzz_axis": "towards a neighbouring C", "isotope": "2H", "quadrupole_coupling_size_MHz": 0.191, "highest_NQR_line_MHz": 0.144}, "H4": {"Vzz_1e21_V_per_m2": 2.68, "asymmetry": 0.04, "Vzz_axis": "towards a neighbouring C", "isotope": "2H", "quadrupole_coupling_size_MHz": 0.185, "highest_NQR_line_MHz": 0.141}, "H5": {"Vzz_1e21_V_per_m2": 2.73, "asymmetry": 0.01, "Vzz_axis": "towards a neighbouring C", "isotope": "2H", "quadrupole_coupling_size_MHz": 0.189, "highest_NQR_line_MHz": 0.142}, "H6": {"Vzz_1e21_V_per_m2": 2.79, "asymmetry": 0.03, "Vzz_axis": "towards a neighbouring C", "isotope": "2H", "quadrupole_coupling_size_MHz": 0.193, "highest_NQR_line_MHz": 0.146}, "H7": {"Vzz_1e21_V_per_m2": 2.69, "asymmetry": 0.03, "Vzz_axis": "towards a neighbouring C", "isotope": "2H", "quadrupole_coupling_size_MHz": 0.186, "highest_NQR_line_MHz": 0.141}, "H8": {"Vzz_1e21_V_per_m2": 2.68, "asymmetry": 0.02, "Vzz_axis": "towards a neighbouring C", "isotope": "2H", "quadrupole_coupling_size_MHz": 0.185, "highest_NQR_line_MHz": 0.14}, "H9": {"Vzz_1e21_V_per_m2": 2.75, "asymmetry": 0.03, "Vzz_axis": "towards a neighbouring C", "isotope": "2H", "quadrupole_coupling_size_MHz": 0.19, "highest_NQR_line_MHz": 0.144}, "H10": {"Vzz_1e21_V_per_m2": 2.72, "asymmetry": 0.01, "Vzz_axis": "towards a neighbouring C", "isotope": "2H", "quadrupole_coupling_size_MHz": 0.188, "highest_NQR_line_MHz": 0.141}, "H11": {"Vzz_1e21_V_per_m2": 2.74, "asymmetry": 0.03, "Vzz_axis": "towards a neighbouring C", "isotope": "2H", "quadrupole_coupling_size_MHz": 0.189, "highest_NQR_line_MHz": 0.143}, "H12": {"Vzz_1e21_V_per_m2": 2.62, "asymmetry": 0.03, "Vzz_axis": "towards a neighbouring C", "isotope": "2H", "quadrupole_coupling_size_MHz": 0.181, "highest_NQR_line_MHz": 0.137}, "H13": {"Vzz_1e21_V_per_m2": 2.7, "asymmetry": 0.04, "Vzz_axis": "towards a neighbouring C", "isotope": "2H", "quadrupole_coupling_size_MHz": 0.187, "highest_NQR_line_MHz": 0.142}, "H14": {"Vzz_1e21_V_per_m2": 2.71, "asymmetry": 0.03, "Vzz_axis": "towards a neighbouring C", "isotope": "2H", "quadrupole_coupling_size_MHz": 0.187, "highest_NQR_line_MHz": 0.142}, "H15": {"Vzz_1e21_V_per_m2": 2.68, "asymmetry": 0.02, "Vzz_axis": "towards a neighbouring C", "isotope": "2H", "quadrupole_coupling_size_MHz": 0.185, "highest_NQR_line_MHz": 0.14}, "H16": {"Vzz_1e21_V_per_m2": 2.73, "asymmetry": 0.03, "Vzz_axis": "towards a neighbouring C", "isotope": "2H", "quadrupole_coupling_size_MHz": 0.189, "highest_NQR_line_MHz": 0.143}, "Te1": {"Vzz_1e21_V_per_m2": -90.7, "asymmetry": 0.63}, "Te2": {"Vzz_1e21_V_per_m2": -86.5, "asymmetry": 0.62}}}, "ground_state": {"method": "r²SCAN+rVV10", "program": "dft", "energy_above_hull_meV_per_atom": 274, "magnetic_order": "none"}, "notes_on_the_results": {"notes": ["Where the asymmetry is near 1, Vzz's sign and axis say little.", "The remaining notes are on the crystal's structure and ground state.", "Its volume ends 6% smaller than in the measured structure from which it began. The calculation leaves out thermal and zero-point expansion."]}, "run_times": {"this_property": ["r²SCAN+rVV10 single point with electric field gradients (60 atoms, 60 k-points): 52 s on 16 vCPUs (Intel Xeon)."]}}